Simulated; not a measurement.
{"formula": "CaI2·2H2O", "space_group": "C2/m", "property": "relaxed structure and formation energy", "method": {"name": "r²SCAN+rVV10", "program": "dft", "known_error": "On molecular and organic crystals with hydrogen in our tests, none with a Hubbard U, it put 14 formation energies 0.1 eV per atom below their measured enthalpies, and made volumes 5% too small, on average. Its competing phases and elements may have used any of our builds. Put on one zero, their energies agreed within 0.13 meV per atom in nine of ten, but about one magnetic run in fifty ended in another state."}, "notes": ["The values with spin–orbit coupling rest on a further run, with no atom moved. All the others leave it out.", "The hull is built from a list of measured and predicted phases of these elements, in the same method. Most of those were relaxed by a learned potential and then loosely by DFT, which in a few left the potential's cell as it was.", "The formation energy leaves out zero-point energy, which matters with so much hydrogen.", "The formation energy is relative to fcc Ca, O₂ molecules, H₂ molecules and solid I₂.", "The gap in r²SCAN+rVV10 is typically 20 to 30% too narrow, by our tests.", "With spin–orbit coupling a gap in r²SCAN+rVV10 is usually too narrow, so it needn't be nearer the real one than the gap without."], "structure": {"cell": {"a": 8.577, "b": 9.366, "c": 4.432, "beta": 97.47}, "sites": [["Ca", "2a", 0, 0, 0], ["O", "4g", 0, 0.2458, 0], ["H", "8j", 0.0679, 0.3085, 0.1341], ["I", "4i", 0.2598, 0, 0.5565]], "relaxed_in": "r²SCAN+rVV10", "before_relaxation": {"source": "a calculated one, made by putting other elements into a structure from the Materials Project or the Crystallography Open Database and relaxing it with the learned potential PET-OMat", "space_group": "C2/m", "cell": {"a": 9.306, "b": 9.668, "c": 4.652, "beta": 106.19}, "sites": [["Ca", "2a", 0, 0, 0], ["O", "4g", 0, 0.2407, 0], ["H", "8j", 0.0774, 0.3025, 0.1223], ["I", "4i", 0.2421, 0, 0.6291]]}}, "values": {"formation_energy_eV_per_atom": -1.352, "energy_above_hull_meV_per_atom": 3, "cohesive_energy_eV_per_atom": 3.59, "band_gap_eV": 4.6, "gap_is_direct": false, "least_direct_gap_eV": 4.64, "density_g_per_cm3": 3.1, "volume_Å3_per_atom": 19.61, "magnetic_order": "none", "formation_energy_with_spin_orbit_eV_per_atom": -1.346, "band_gap_with_spin_orbit_eV": 4.41, "least_direct_gap_with_spin_orbit_eV": 4.41, "dimensions_of_bonding": 1, "is_polar": false, "nearest_neighbours_Å": {"O–H": 0.97, "Ca–O": 2.3, "H–I": 2.6}, "neighbours": {"Ca": "2 O at 2.30 Å (180° apart) and 4 I (2 at 3.10 and 2 at 3.16 Å) [CaO₂I₄ octahedron]", "O": "2 H at 0.97 Å (106° apart) and 1 Ca at 2.30 Å", "H": "1 O at 0.97 Å, facing 1 I at 2.60 Å (O–H···I 173°)", "I": "2 H at 2.60 Å (bonded to other atoms) and 2 Ca at 3.10 and 3.16 Å (Ca–I–Ca 90°)"}, "lowest_mixture_of_other_formulas": [{"formula": "CaI2·6H2O", "space_group": "P321", "share_of_atoms": 0.778, "formation_energy_eV_per_atom": -1.213, "structure_is_by_analogy": true}, {"formula": "CaI2", "space_group": "P-3m1", "share_of_atoms": 0.222, "formation_energy_eV_per_atom": -1.849, "structure_is_from": "the Materials Project"}], "energy_above_that_mixture_meV_per_atom": 3}, "notes_on_the_results": {"notes": ["DFT reaches this structure both by itself and after a learned potential has taken the relaxation's first steps. No distortion of lower symmetry was looked for, except any that an order of spins or orbitals brings, so the crystal may be unstable against one.", "Through its 2 O and 4 I, Ca shares edges with 2 Ca.", "The strongest bonds, judged by their lengths, form chains, and the shortest contact between those is H–I at 2.60 Å. Between atoms other than H it is O–I at 3.57 Å.", "Another structure of this formula, one built by analogy with a form of CaO₂H₄Cl₂, in space group Pbcn, lies 2 meV per atom below the crystal, which counts as a tie, and its volume is about 2% smaller.", "No moments survive from a start with parallel spins.", "The band gap is indirect, from the zone-boundary point k = (0, 1, 0) to Γ. The least direct gap lies at Γ. Here k is in the reciprocal axes of the conventional cell."]}, "run_times": {"relaxation_and_ground_state": ["r²SCAN+rVV10 single point, 3 runs (9 atoms): from 6 s (36 k-points) to 7 s (45 k-points, spin-polarised) on 4 vCPUs, summing to 20 s.", "r²SCAN+rVV10 relaxation, 3 runs (9 atoms): from 9 s (36 k-points, 6 steps) to 16 s (54 k-points, 9 steps) on 4 vCPUs, summing to 37 s.", "r²SCAN+rVV10 relaxation (9 atoms, 224 k-points, 2 steps): 6 s on 16 vCPUs (AMD EPYC).", "r²SCAN+rVV10 single point with band energies (9 atoms, 54 k-points, bands at 114 k-points): 4 s on 16 vCPUs (AMD EPYC).", "r²SCAN+rVV10 single point with band energies (9 atoms, 54 k-points, bands at 10 k-points): 6 s on 4 vCPUs (AMD EPYC).", "r²SCAN+rVV10+SOC single point with band energies, 2 runs (9 atoms, 36 k-points): 5 s (bands at 10 k-points) and 7 s (with a search for the band edges over many further k-points) on 16 vCPUs (AMD EPYC).", "Together these used 10 vCPU-minutes."]}}